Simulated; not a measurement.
{"formula": "NH4BAsO4F", "space_group": "Cc", "property": "Bader charges", "method": {"name": "r²SCAN+rVV10, with Bader's analysis of the density", "program": "our DFT code", "known_error": "In our tests on over 100 crystals, our DFT code's and VASP's mean charges of an element differed by 0.01 e in the median, and by about 0.3 e at most, in perchlorates, where our DFT code's match a calculation with all the electrons."}, "notes": ["Sites are numbered by element in the order of the structure's list, and are given only where an element's atoms differ by 0.05 e or more.", "A Bader charge is not an oxidation state: in a salt it's usually smaller, and in an alloy it also counts how the atoms share the space.", "Our own script averages the atoms' charges, and gives any maximum of the density on a bond between two like atoms of a non-metal or metalloid to those atoms.", "The remaining notes are on the crystal's structure and ground state.", "The gap in r²SCAN+rVV10 is typically 20 to 30% too narrow, by our tests."], "values": {"mean_charges_e": {"N": -1.16, "H": 0.5, "B": 2.46, "As": 2.86, "O": -1.33, "F": -0.86}, "charges_of_unlike_sites_e": {"O1": -1.21, "O2": -1.39, "O3": -1.36, "O4": -1.37}, "mean_basin_volumes_Å3": {"N": 14.1, "H": 2.6, "B": 1.1, "As": 7.7, "O": 15.3, "F": 15.0}}, "structure": {"cell": {"a": 4.404, "b": 8.079, "c": 12.468, "beta": 90.14}, "sites": [["N", "4a", 0, 0.1487, 0], ["H", "4a", 0.013, 0.2666, 0.032], ["H", "4a", 0.198, 0.0863, 0.0164], ["H", "4a", 0.3227, 0.4144, 0.5357], ["H", "4a", 0.4634, 0.3455, 0.4193], ["B", "4a", 0.3899, 0.3399, 0.8052], ["As", "4a", 0.397, 0.0174, 0.7223], ["O", "4a", 0.0164, 0.4695, 0.0975], ["O", "4a", 0.1179, 0.1286, 0.2226], ["O", "4a", 0.1658, 0.4736, 0.8169], ["O", "4a", 0.2236, 0.1896, 0.7729], ["F", "4a", 0.0249, 0.1777, 0.4064]], "relaxed_in": "r²SCAN+rVV10", "starting_structure": "a calculated one from the Materials Project"}, "ground_state": {"method": "r²SCAN+rVV10", "program": "our DFT code", "energy_above_hull_meV_per_atom": 20, "magnetic_order": "none"}, "run_times": {"this_property": ["Our DFT code, r²SCAN+rVV10 single point with Bader charges (24 atoms, 192 k-points): 22 s on 16 vCPUs (AMD EPYC)."]}}